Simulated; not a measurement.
{"formula": "Cu2Cr3SbS8", "space_group": "R-3m", "property": "magnetic ground state among collinear orders", "method": {"name": "r²SCAN", "program": "dft", "known_error": "On metals of V to Ni other than oxides and halides in our tests, it told rightly whether a magnet has a net moment or is an antiferromagnet in 82 of 96, made strong magnets' net moments 14% too large on average, and gave moments to 13 of 22 that have no magnetic order. Its competing phases and elements may have used one too. Put on one zero, their energies agreed within 0.13 meV per atom in nine of ten, but about one magnetic run in fifty ended in another state."}, "notes": ["The moments are spins alone, and a site's is that within a sphere whose radius is about 0.4 of its atom's shortest bond.", "A label such as S1 counts that element's sites, in the structure's order.", "The values with spin–orbit coupling rest on a further run, with no atom moved and the spins started along c. All the others leave it out.", "Plain r²SCAN's moments in the antiferromagnetic metals that we tested were about right where the measured ones are large, but 1 to 2 μB too high where those are about 2 μB or less. Plain r²SCAN also gives moments, small or large, to many metals that have no magnetic order."], "caution": "Some of these results are doubtful; see the notes after them.", "values": {"magnetic_order": "antiferromagnetic", "kind_of_order_is_decided_in_this_method": true, "net_moment_μB_per_formula_unit": 0.0, "site_moments_μB": {"Cu": [0.03, -0.03], "Cr": [2.73, -2.73], "S1": [0.05, -0.05], "S2": [0.06, -0.06]}, "with_spin_orbit": {"sizes_of_spin_moments_μB": {"Cr": 2.73}}, "without_it_on_the_same_k_points": {"sizes_of_spin_moments_μB": {"Cr": 2.73}}, "list_of_orders": [{"order": "the ground state's order (spins opposed in none of the Cr–Cr pairs at 3.52 Å, none at 6.10 Å and all at 6.21 Å)", "energy_meV_per_magnetic_atom": -15.2}, {"order": "parallel spins", "energy_meV_per_magnetic_atom": 0}, {"order": "spins opposed in 1/3 of the Cr–Cr pairs at 3.52 Å, 2/3 at 6.10 Å and 1/3 at 6.21 Å", "energy_meV_per_magnetic_atom": 1.8}, {"order": "spins opposed in 2/3 of the Cr–Cr pairs at 3.52 Å, 1/3 at 6.10 Å and 2/3 at 6.21 Å", "energy_meV_per_magnetic_atom": 4.9}]}, "structure": {"cell": {"a": 7.051, "c": 17.534}, "sites": [["Cu", "6c", 0, 0, 0.3702], ["Cr", "9d", 0.5, 0, 0.5], ["Sb", "3a", 0, 0, 0], ["S", "6c", 0, 0, 0.2406], ["S", "18h", 0.162, 0.838, 0.0898]], "relaxed_in": "r²SCAN", "starting_structure": "a calculated one from the Materials Project"}, "ground_state": {"method": "r²SCAN", "program": "dft", "energy_above_hull_meV_per_atom": 0}, "notes_on_the_results": {"notes": ["By their coarse meshes of k-points, the list's energies can be several meV off.", "Spins are parallel out to 6.11 Å, and opposed in all of the Cr–Cr pairs at 6.19 Å and in none at 7.05 Å. The spins form alternating (001) layers, 5.8 Å apart.", "This is the lowest state found from eight collinear starts. The list's distances and energies, per Cr, are from rougher runs with fewer k-points, on the structure relaxed from parallel spins. With the two compared states relaxed and with the full k-points, this state lies 16.7 meV per Cr below parallel spins. The list leaves out further states, from +10.5 up.", "The ground state's bands, in r²SCAN, touch or overlap only slightly, and that functional can close a real gap."]}}